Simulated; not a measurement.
{"film": "amorphous In–Ga–Zn oxide (In:Ga:Zn = 3:1:2)", "defect": "an oxygen vacancy", "method": "Plane-wave PAW DFT in VASP 6.6.1, with the potentials In_d, Ga_d_GW, Zn, O and H, at 450 eV, in a periodic amorphous cell of about 72 metal atoms, made self-consistent at the one k-point (¼, ¼, ¼). Each run begins with a rough one in PBEsol, which in a charged cell gives a BRMIX warning, as it starts from neutral atoms. Every run is a single point at a structure that r²SCAN relaxed in our DFT code, in a cell that a learned potential had quenched. A defect's structure is a minimum from a search about one site. It needn't be the lowest there, nor its charge the stable one. The cell has one defect for about 100 O, and a uniform background cancels any charge. Its O are matched to the perfect film's by the least movement, which also names any vacant site, and a distance from the defect is from the nearest of that site and its H. r²SCAN and LAK are meta-GGAs, and HSE06 is a screened hybrid. A shift is a core electron's binding energy, as XPS sees it, less its element's mean in the perfect cell. An initial-state shift has no hole, and is that of the depth of r²SCAN's 1s level, for the metals too. A shift with the hole comes from the cost in total energy of taking an electron from one atom's O 1s, In 3d, Ga 2p or Zn 2p shell and out of the cell, while the valence electrons relax, without spin, and the atoms and the other core electrons are held. That cost less the 1s level's depth is set against its mean over eight O, or two atoms of that metal, drawn at random from the perfect cell, and the difference is added to the initial-state shift. A defect's cell is aligned with the perfect one on the levels of the half of the atoms that lie furthest from the defect. The atoms described are any hydroxyl's O, the nearest metal to any H on metal and, where electrons are trapped, the nearby metal or pair of metals whose spheres gain most s electrons in r²SCAN. Beside an H, those must also match the metals that hold the electrons in our DFT code. If that leaves no O or no metal, the most changed one is added, which is that within 4 Å whose 1s level the defect moves most, up or down. In, Ga and Zn count as bonded to O within 2.65, 2.35 and 2.5 Å, and to H within 2.45, 2.2 and 2.25, and H to O within 1.3.", "film's_making": "The film is modelled by 7 cubic, periodic and stoichiometric cells of 168 atoms, with no surface and no hydrogen of their own. A learned potential cooled each from a melt, at 10 K/ps from 1,900 to 700 K, at no pressure. 1 more of this film's cells was dropped for beginning to crystallise. r²SCAN relaxed the cells to zero pressure, though a cube keeps a shear stress of about 1 GPa, and aged them: it put a vacancy (neutral, and +2) or a proton at each O, or a hydride beside each metal atom, relaxed, undid that and relaxed again, and kept any form that was over 0.04 eV lower with no O–O or metal–metal bond. A wider search can still find lower ones. A sputtered or ALD film isn't made so, and its structure may differ.", "known_errors": "An initial-state shift can have the wrong sign beside a defect: in our first 450 or so defects, r²SCAN's hole added 0.4 to 1.0 eV at a hydroxyl, and took 0.3 to 1.0 eV from a metal with trapped electrons, 0.2 ± 0.1 from a hydride's metal and 0.1 ± 0.2 from an O beside a vacancy. Beside a charged defect that was alone, with no free carriers, the shifts would be roughly 0.2 eV higher for each positive charge and lower for each negative one, which can be 100% of them, and that isn't added. The few drawn atoms leave the zero of the shifts with a hole unsure by about 0.04 eV, or 8% of a shift of 0.5 eV. In five defects' cells, a cutoff of 600 eV or four k-points moved r²SCAN's shifts by at most 0.01 eV, or 2% of their mean size. Between gases, such shifts were within about 5% of those of PySCF with all electrons, though each metal had only two or three gases. No larger cell was tried, and no second code has repeated a film.", "lab_check": "Against hydroxyls' measured O 1s shifts in eight crystalline hydroxides and oxyhydroxides, r²SCAN's were 14% (0.16 eV) off on average, mostly too small, which passes our bar of 25%. LAK's and HSE06's were 12% off. In amorphous InGaZnO₄, ZnGa₂O₄ and ZnAl₂O₄, seven separations of O 1s from a metal's line, less the same in that metal's own oxide, were 92% (0.23 eV) off in r²SCAN, which misses that bar, though the sources themselves scatter by 0.1 to 0.3 eV. The shifts of metal–metal bonds in GaSe and InSe had the right sign and were 33% too small, but are too few for a test. No shift at a vacancy or a hydride was checked.", "series": "XPS shifts: oxygen vacancies in amorphous In–Ga–Zn oxide (In:Ga:Zn = 3:1:2)", "cell": {"name": "cell 6, site 94", "atoms_with_no_defect": "In36 Ga12 Zn24 O96", "side_Å": 12.86, "film's_density_g/cm³": 6.19}, "charge": "+2", "metals_about_the_vacant_site_in_the_perfect_film": "In2GaZn", "atoms_within_4_Å_of_the_defect_or_described_below,_by_their_numbers_in_this_cell,_xyz_in_Å": "the vacant site: 0.00 0.00 0.00; O 96: -0.04 0.54 1.58; In 29: -1.58 -0.85 0.80; Ga 46: 1.40 -0.76 1.43; O 75: 0.22 -2.12 1.05; In 33: -0.90 2.38 0.68; O 76: -2.48 1.02 0.06; Zn 69: -0.68 -1.27 -2.42; O 131: 2.77 -0.56 0.31; O 146: -1.99 -1.85 -1.03; O 154: -0.54 2.52 -1.44; Zn 52: 2.57 -1.15 -1.50; O 97: 0.96 -2.28 -2.03; O 164: -1.22 0.46 -3.05; O 112: 2.17 0.33 -2.66; In 24: 0.68 1.65 -3.01; Zn 68: 2.54 2.30 1.24; In 11: 0.49 -3.63 -0.44; O 134: 0.94 3.49 0.76; In 32: -2.49 1.89 -2.17; O 94: 1.99 -1.04 3.15; In 5: 0.57 0.76 3.79; O 157: -2.70 -1.80 2.23", "about_this_form": ["The film doesn't go back once this defect is undone, so its changes include a lasting rearrangement."], "atoms": [{"line": "O 1s of atom 96", "is": "the most changed O within 4 Å", "neighbours_(and_how_many_O_each_metal_has)": "Ga at 1.94 Å (4 O), In at 2.22 Å (5 O), In at 2.22 Å (5 O), In at 2.30 Å (6 O)", "from_the_defect_Å": 1.67, "in_the_perfect_film": "In at 2.11 Å (6 O), In at 2.14 Å (6 O), In at 2.18 Å (6 O), In at 2.43 Å (7 O), Zn at 2.49 Å (5 O)", "moved_from_there_Å": 1.65, "initial-state_shift_in_r²SCAN_eV": 0.86, "of_which_the_change_from_the_perfect_film_eV": 1.21, "shift_with_the_hole_eV": {"r²SCAN": 0.75, "LAK": 0.81, "HSE06": 0.81}}, {"line": "In 3d of atom 29", "is": "the most changed metal within 4 Å", "neighbours": "O at 2.06, 2.13, 2.19, 2.22 and 2.22 Å; nearest metal Ga at 3.04 Å", "from_the_defect_Å": 1.96, "in_the_perfect_film": "O at 2.07, 2.11, 2.14, 2.16, 2.33 and 2.58 Å; nearest metal Zn at 2.94 Å", "moved_from_there_Å": 0.24, "initial-state_shift_in_r²SCAN_eV": 0.43, "of_which_the_change_from_the_perfect_film_eV": 0.51, "shift_with_the_hole_eV": {"r²SCAN": 0.35, "LAK": 0.39, "HSE06": 0.38}}], "other_atoms_within_4_Å": {"columns": "the atom (and its neighbours), its distance from the defect in Å, its initial-state shift in r²SCAN, and the change in that from the perfect film, in eV", "rows": ["Ga 46 (4 O, was 5 O) 2.14 0.14 0.43", "O 75 (In2Ga, was In3Ga) 2.38 0.29 0.33", "In 33 (5 O, was 7 O) 2.63 0.30 0.17", "O 76 (In4) 2.68 0.33 0.64", "Zn 69 (4 O) 2.81 0.69 0.42", "O 131 (GaZn2) 2.85 0.25 0.51", "O 146 (InGaZn2) 2.91 0.55 0.33", "O 154 (In4) 2.95 0.28 0.31", "Zn 52 (4 O) 3.19 -0.14 0.06", "O 97 (InGaZn2) 3.20 0.69 -0.06", "O 164 (In3Zn) 3.32 0.19 0.03", "O 112 (In2Zn) 3.45 -0.58 -0.07", "In 24 (5 O) 3.50 0.01 0.02", "Zn 68 (4 O) 3.64 0.19 -0.16", "In 11 (5 O) 3.68 0.20 -0.20", "O 134 (In3Zn) 3.70 0.16 0.32", "In 32 (6 O) 3.81 0.30 0.19", "O 94 (In3Ga) 3.87 -0.01 0.38", "In 5 (6 O) 3.91 -0.04 0.39", "O 157 (InZn3) 3.94 0.11 0.23"]}, "initial-state_shifts_in_r²SCAN_of_the_cell's_95_O": {"mean_change_from_the_perfect_film_of_the_12_within_4_Å_eV": 0.35, "greatest_eV": {"here": 1.02, "at_the_same_sites_in_the_perfect_film": 1.0}, "number_over_+0.8_eV": {"here": 4, "at_the_same_sites_in_the_perfect_film": 3}}, "rough_addition_to_the_shifts_beside_the_defect_if_it_were_alone,_with_no_background_or_free_carriers,_as_a_point_charge_in_the_film's_calculated_static_permittivity_eV": 0.38, "mean_seconds_for_one_hole_on_16_vCPUs,_with_the_last_two_starting_from_r²SCAN's_orbitals": {"the start in PBEsol": 294, "r²SCAN": 496, "LAK": 637, "HSE06": 3666}, "run_times": ["r²SCAN ground state, with core levels and field gradients, in VASP, 2 runs (167 to 168 atoms): 544 to 914 s each on 16 vCPUs (Intel Xeon).", "single points with a core hole in r²SCAN, then LAK, then HSE06, in VASP, 2 runs (167 atoms): 4,065 to 6,126 s each on 16 vCPUs (AMD EPYC).", "LAK ground state, with core levels and field gradients, in VASP (167 atoms): 1,450 s on 16 vCPUs (AMD EPYC).", "HSE06 ground state, with core levels and field gradients, in VASP (167 atoms): 3,152 s on 16 vCPUs (AMD EPYC)."]}